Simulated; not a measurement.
{"formula": "TiNi9Al2", "space_group": "P4/mmm", "property": "optical response and colour of a metal", "method": {"name": "r²SCAN", "program": "dft", "known_error": "In our tests on 21 metals, its reflectance near 633 nm missed the measured one by 4 percentage points in the median, but by 19 to 28 in copper, TiN and AuAl₂, and in an earlier test by 38 in VN."}, "notes": ["The spectrum is that of independent particles, without local fields or spin–orbit coupling. The free electrons' damping isn't calculated, but taken as 0.1 eV. The transitions between bands are smeared by 0.1 eV, and their lifetimes, which would smooth peaks and dips, are left out.", "A reflectance is a flat surface's at normal incidence, and the colour is that of its mirror reflection in daylight. They and ε are means over polarisations. The film is free-standing and has that mean ε, and the sunlight is AM1.5G. The sphere is far smaller than the wavelength, and a value for a range is a mean over photon energy.", "These are the figures of the magnetic order that is given, and can change much with that order. The plasma energy and colour can be far off if the moments are false.", "The lowest plasmon is taken as the first energy at which ε₁ rises through zero with an ε₂ under 2, or under 5 if that zero is sharp. The strongest peak of energy loss can lie far higher. Over 8 eV ε₁ often grazes zero, so the plasmon can be many eV wide, and another zero could have counted. Its energy hasn't been tested against measurement."], "caution": "The crystal's structure or ground state is in some doubt; see the notes after the results.", "structure": {"cell": {"a": 3.547, "c": 10.573}, "sites": [["Ti", "1a", 0, 0, 0], ["Ni", "1c", 0.5, 0.5, 0], ["Ni", "2e", 0, 0.5, 0.5], ["Ni", "2h", 0.5, 0.5, 0.335], ["Ni", "4i", 0, 0.5, 0.1693], ["Al", "2g", 0, 0, 0.3358]], "relaxed_in": "r²SCAN", "starting_structure": "a calculated one from the Alexandria database"}, "values": {"unscreened_plasma_energy_of_free_electrons_eV": 2.88, "least_unscreened_plasma_energy_over_polarisations_eV": 2.54, "polarisation_of_plasmon_and_onset": "across c", "lowest_plasmon_eV": 13.78, "interband_onset_eV": null, "reflectance_percent": {"450 nm": 62, "550 nm": 65, "633 nm": 68, "650 nm": 69}, "permittivity_at_633_nm": {"ε1": -12, "ε2": 33}, "interband_ε2": {"0.5 eV": 32, "0.75 eV": 45, "1 eV": 46, "1.25 eV": 59, "1.5 eV": 57, "2 eV": 31, "3 eV": 15, "5 eV": 7.4}, "plasmonic_quality_−ε1/ε2_at_633_nm": 0.36, "colour_CIELAB": {"L*": 85, "a*": 1, "b*": 3, "C*": 3}, "sunlight_absorbed_by_an_opaque_piece_percent": 35, "daylight_through_a_10_nm_film_percent": 16, "width_of_hyperbolic_range_eV": 0.0, "absorption_of_a_small_sphere_in_water_um2_per_um3": {"400 to 700 nm": 12, "700 to 1350 nm": 2.4}, "mean_interband_ε2_from_800_to_2500_nm": 50}, "ground_state": {"method": "r²SCAN", "program": "dft", "energy_above_hull_meV_per_atom": 0, "magnetic_order": "ferromagnetic", "kind_of_order_is_decided_in_this_method": false}, "notes_on_the_results": {"notes": ["The free electrons' plasma energy is 2.88 eV (3.0 across c and 2.5 along c). The plasmon is given for light polarised across c, where the crystal conducts best. That polarisation's ε₁ first rises through zero at 0.40 eV, but with an ε₂ of 39 that is too damped to count as a plasmon. The lowest zero that is sharp, or has little loss, is the plasmon at 13.78 eV.", "Up to 8 eV, the mean ε₂ of the transitions between bands has a local peak of 58 at 1.3 eV. For light polarised across c, the ε₂ of the transitions between bands is already over 1 at 0.3 eV, the lowest energy that is looked at, so no onset is given. A clear window, in which it stays under 1 just above the plasmon, is looked for only where the plasmon lies under 5 eV.", "The absorption of a small sphere of it in water has no strong, clear peak between 0.5 and 5 eV, but rises to 71 μm² per μm³ by 5 eV. The sphere's plasmon needs ε₁ near −3.5 and a small ε₂.", "From 0.35 eV to 0.40 eV, ε₁ is negative for one polarisation and positive for another. But to count as hyperbolic it has to be larger in size than ε₂ in both, and no such range is 0.05 eV wide. Within that stretch it comes nearest at 0.37 eV, where ε is −11 + 44i across c and 8.7 + 46i along c.", "The remaining notes are on the crystal's structure and ground state.", "The magnetic order is undecided, since the lowest states are too close to rank with confidence. DFT often gives a metal weak moments that the real one lacks, so this one's may not be real."]}, "run_times": {"this_property": ["r²SCAN single point with independent-particle optics (12 atoms, 784 k-points, 196-point k-mesh for the optics, 188 bands, k·p interpolation between the k-points, spin-polarised): 69 s on 16 vCPUs (AMD EPYC)."]}}